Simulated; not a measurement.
{"formula": "Pb3Zn3V2PoO14", "space_group": "P321", "property": "orbital make-up of the electronic states", "method": {"name": "r²SCAN, with Löwdin's projections of the states", "program": "our DFT code", "known_error": "In our tests on 61 crystals, our DFT code and VASP agreed within 0.05 eV on a centre and 1 point on a share nine times in ten, but another choice of orbitals often changes a share by 10 to 60% of itself, and typically moves a centre by 0.1 eV, or by 0.3 for an early metal's d and 0.7 for a metal's p."}, "notes": ["Our DFT code projects the states on free atoms' orbitals, made orthogonal by Löwdin's method, and our own script averages over energy, so counts and shares are approximate.", "A shell's centre is the mean energy of the middle 80% of its filled states, over all its element's atoms, and its marks are the means around their 10% and 90% points. Its count includes its share of the bonds, so a formally empty shell has one too.", "What a shell has below the lowest energy that is counted, as in the 2s bands of N, O and F, is left out, so its count can be short.", "In our tests against measurement (in arXiv:1505.05245 and arXiv:2007.11150), r²SCAN put the d states of Zn and Cd 1.6 to 3.2 eV too high.", "Energies are from the valence-band top, and states are counted down to −12 eV, or −17 for Pb 6s and Zn 3d. A shell may have gaps between its marks, so its centre is a mean and needn't be a level. Weight in a distant band can pull a mark far out, and the centre too.", "The shares of the highest filled and the lowest empty state are means over any states that are degenerate with them. Those within 0.3 eV can differ, since a flatter band nearby can outweigh that state.", "The rest of the states lies in shells that aren't named, such as most elements' outer s, or in no orbital, as between the atoms. Most metals' empty p shells aren't projected on, so their neighbours' counts and shares take in part of that weight.", "These states are calculated without spin–orbit coupling, which would split Pb 6p and Po 6p.", "The remaining notes are on the crystal's structure and ground state.", "Nearly all the compounds of Po from which the hull is built are copies of like elements' compounds, so a missing competing phase is likelier than usual.", "In our tests on thirteen oxides of pentavalent V, the gap in r²SCAN was from 13% narrower than the measured one to 30% wider, and more often wider."], "values": {"filled_shells": {"Pb 6s": {"electrons_per_atom": 1.9, "centre_eV": -5.15, "lower_mark_eV": -6.7, "upper_mark_eV": -0.5}, "Pb 6p": {"electrons_per_atom": 0.8, "centre_eV": -2.67, "lower_mark_eV": -4.6, "upper_mark_eV": -0.9}, "Zn 3d": {"electrons_per_atom": 9.9, "centre_eV": -4.08, "lower_mark_eV": -5.0, "upper_mark_eV": -1.6}, "V 3d": {"electrons_per_atom": 3.0, "centre_eV": -3.11, "lower_mark_eV": -4.8, "upper_mark_eV": -1.5}, "Po 6p": {"electrons_per_atom": 1.3, "centre_eV": -4.71, "lower_mark_eV": -5.6, "upper_mark_eV": -2.6}, "O 2p": {"electrons_per_atom": 5.0, "centre_eV": -2.22, "lower_mark_eV": -5.0, "upper_mark_eV": -0.5}}, "shares_within_0.3_eV_of_the_valence_band_top_percent": {"O 2p": 74, "Pb 6s": 12, "Zn 3d": 9, "Pb 6p": 2, "V 3d": 1, "the rest": 2}, "shares_within_0.3_eV_of_the_conduction_band_bottom_percent": {"O 2p": 63, "Pb 6p": 3, "V 3d": 2, "Pb 6s": 1, "Zn 3d": 1, "the rest": 31}, "shares_of_the_highest_filled_state_percent": {"O 2p": 71, "Pb 6s": 18, "Zn 3d": 6, "Pb 6p": 2, "V 3d": 1, "the rest": 2}, "shares_of_the_lowest_empty_state_percent": {"O 2p": 57, "Pb 6p": 5, "V 3d": 3, "Zn 3d": 1, "Pb 6s": 1, "the rest": 32}}, "structure": {"cell": {"a": 8.648, "c": 5.235}, "sites": [["Pb", "3e", 0.4019, 0, 0], ["Zn", "3f", 0.7535, 0, 0.5], ["V", "2d", "1/3", "2/3", 0.5565], ["Po", "1a", 0, 0, 0], ["O", "2d", "1/3", "2/3", 0.236], ["O", "6g", 0.0867, 0.2214, 0.2249], ["O", "6g", 0.1804, 0.7192, 0.6809]], "relaxed_in": "r²SCAN", "starting_structure": "a guess, made by putting other elements into another crystal's structure, with its cell estimated from like compounds, by learned potentials and a fit to DFT's volumes"}, "ground_state": {"method": "r²SCAN", "program": "our DFT code", "energy_above_hull_meV_per_atom": 11, "magnetic_order": "none"}, "run_times": {"this_property": ["Our DFT code, r²SCAN single point with density of states (23 atoms, 80 k-points, 704-point k-mesh for the density of states): 79 s on 16 vCPUs (Intel Xeon)."]}}